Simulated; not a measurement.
{"formula": "TaS5", "space_group": "P2_1/m", "property": "plasma frequency and Fermi velocity", "method": {"name": "r²SCAN+rVV10", "program": "The DFT code and BoltzTraP2 26.3.1", "known_error": "In our tests on 28 metals, its plasma frequencies missed the measured ones by 13% in the median and were mostly too high, most of all in the magnets Fe and FeSn, at 1.7 and 2.6 times the measured."}, "notes": ["BoltzTraP2 interpolated the bands from 665 irreducible k-points. The sums over the Fermi surface are at 300 K, without spin–orbit coupling. The plasma frequency is Drude's, unscreened. All electrons are taken to have one mean free path λ, which isn't calculated. Correlations that make electrons heavier are left out."], "structure": {"cell": {"a": 3.459, "b": 11.832, "c": 6.506, "beta": 105.35}, "sites": [["Ta", "2e", 0.2309, 0.25, 0.0852], ["S", "2e", 0.5837, 0.25, 0.8077], ["S", "4f", 0.147, 0.0499, 0.9227], ["S", "4f", 0.1451, 0.6628, 0.6651]], "relaxed_in": "r²SCAN+rVV10", "starting_structure": "a calculated one from the Alexandria database"}, "values": {"plasma_frequency_eV": 2.67, "rms_fermi_velocity_1e5_m_per_s": 4.63, "resistivity_times_mean_free_path_1e-16_ohm_m2": 33.4, "lowest_plasma_frequency_eV": 0.81, "highest_plasma_frequency_eV": 4.26, "resistivity_times_mean_free_path_along_best_axis_1e-16_ohm_m2": 13.1, "resistivity_times_mean_free_path_along_worst_axis_1e-16_ohm_m2": 312}, "ground_state": {"method": "r²SCAN+rVV10", "program": "dft", "energy_above_hull_meV_per_atom": 101, "magnetic_order": "none"}, "notes_on_the_results": {"notes": ["The plasma frequency is 4.26 eV along a, 1.64 along b and 0.81 normal to the ab plane, with a root mean square of 2.67.", "The resistivity times λ is 13.1 × 10⁻¹⁶ Ω m² along a, 98.7 along b and 312 normal to the ab plane, with a harmonic mean of 33.4."]}, "run_times": {"this_property": ["r²SCAN+rVV10 single point with band energies, 5 runs (12 atoms, 198 k-points): from 9 s (bands at 108 k-points) to 35 s (bands at 665 k-points) on 16 vCPUs, summing to 84 s.", "BoltzTraP2, band interpolation and Boltzmann transport, 3 runs (12 atoms, 4 bands): from 2 s (108 irreducible k-points) to 3 s (665 irreducible k-points) on 4 vCPUs (Intel Xeon), summing to 7 s.", "Together these used 23 vCPU-minutes."]}}